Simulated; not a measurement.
{"formula": "ZrO2", "space_group": "Fm-3m", "property": "pair of antisites", "of": {"defect": "O and Zr on each other's sites", "charge": 0}, "method": {"name": "r²SCAN supercell, relaxed in a fixed cell", "program": "dft", "known_error": "It wasn't checked against measurement; in seven tests a larger cell changed it by up to 0.34 eV, and may change it by more where the two atoms aren't neighbours or leave their sites."}, "notes": ["Only the neutral defect was calculated, though in a crystal with a gap a charged one may cost less.", "The remaining notes are on the crystal's structure and ground state.", "A real form can lie above another if it is made at high pressure or temperature. DFT can also misrank two forms, as r²SCAN puts rutile above anatase, and hcp Co above bcc.", "The gap in r²SCAN is typically 20 to 30% too narrow, by our tests."], "caution": "Some of these results are doubtful; see the notes after them.", "structure": {"cell": {"a": 5.089}, "sites": [["Zr", "4a", 0, 0, 0], ["O", "8c", 0.25, 0.25, 0.25]], "relaxed_in": "r²SCAN", "starting_structure": "a measured one from the Crystallography Open Database"}, "values": {"energy_to_exchange_two_nearby_atoms_eV": null}, "ground_state": {"method": "r²SCAN", "program": "dft", "energy_above_hull_meV_per_atom": 56, "magnetic_order": "none"}, "notes_on_the_results": {"notes": ["Its energy isn't settled. Of the 17 atoms over 5.1 Å away, it moves 3 by more than the 0.5 Å that is allowed. The largest such move is O's 0.80 Å, so the supercell may be too small for it, or the crystal unstable. In a supercell of 81 atoms that repeats every 10.8 Å, the calculation gave 10.45 eV for the exchange of O–Zr (4.22 Å). A lone swap's energy in this crystal may be very different, so nothing here counts as a value. A learned potential (PET-OMat) gave DFT its first guess.", "The remaining notes are on the crystal's structure and ground state.", "The crystal lies 56 meV per atom above another structure of this formula, a measured one (COD 2300296) in space group P2_1/c."]}, "run_times": {"this_property": ["The learned potential PET-OMat, relaxations of a supercell with an antisite pair, 2 runs (81 atoms, 1 defect position): 23 s to 1.7 min each on 16 vCPUs.", "r²SCAN relaxation in a fixed cell, 3 runs (81 atoms, 2×2×2 k-mesh): from 53 s (9 steps) to 64 s (11 steps) on 16 vCPUs (AMD EPYC), summing to 3.0 min.", "r²SCAN single point, 5 runs (81 atoms): from 22 s to 65 s (both of those: 2×2×2 k-mesh, spin-polarised) on 16 vCPUs (AMD EPYC), summing to 3.1 min.", "r²SCAN single point, 2 runs (3 atoms): 3 s (6×6×6 k-mesh) and 5 s (432 k-points) on 4 vCPUs.", "Together these used 2.2 vCPU-hours.", "Its runs, timed or not, include those on the perfect crystal."]}}